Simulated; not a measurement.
{"formula": "Sc2Cu2Sn", "space_group": "Cmmm", "property": "relaxed structure and formation energy", "method": {"name": "r²SCAN", "program": "dft", "known_error": "On alloys and other crystals with few anions or none in our tests, it missed measured formation enthalpies by 0.05 eV per atom and volumes by 1.5% on average. Its competing phases and elements may have used any of our builds. Put on one zero, their energies agreed within 0.13 meV per atom in nine of ten, but about one magnetic run in fifty ended in another state."}, "notes": ["A learned potential took the relaxation's first steps, and DFT finished it. No distortion of lower symmetry was looked for, except any that an order of spins or orbitals brings, so the crystal may be unstable against one.", "The values with spin–orbit coupling rest on a further run, with no atom moved. All the others leave it out.", "The hull is built from a list of measured and predicted phases of these elements, in the same method. Most of those were relaxed by a learned potential and then loosely by DFT, which in a few left the potential's cell as it was.", "In our tests the cohesive energies of 22 transition metals missed by 0.4 eV per atom on average, and a compound carries its elements' errors in proportion.", "The states at the Fermi level are averaged over about 0.1 eV.", "The formation energy is relative to hcp Sc (ferromagnetic in r²SCAN, unlike the real metal; the moments lower that metal by about 40 meV per Sc atom), fcc Cu and grey Sn.", "r²SCAN puts grey tin, the reference for Sn, about 0.1 eV per atom too far below white tin, the metal (against the real difference in Mehl et al., arXiv:2010.07168). So a metal's formation energy can be about 0.1 eV too high for each Sn atom, as our fit to measured intermetallics also finds, with a wide scatter. That changes its energy above the hull only where elemental Sn is a competing phase."], "values": {"formation_energy_eV_per_atom": -0.448, "energy_above_hull_meV_per_atom": 43, "cohesive_energy_eV_per_atom": 4.27, "band_gap_eV": 0.0, "states_at_fermi_level_per_eV_per_atom": 0.8, "unenhanced_sommerfeld_coefficient_mJ_per_K2_per_mol_of_atoms": 1.89, "density_g_per_cm3": 6.13, "volume_Å3_per_atom": 18.17, "magnetic_order": "none", "formation_energy_with_spin_orbit_eV_per_atom": -0.448, "band_gap_with_spin_orbit_eV": 0.0, "states_at_fermi_level_with_spin_orbit_per_eV_per_atom": 0.8, "dimensions_of_bonding": 3, "is_polar": false, "nearest_neighbours_Å": {"Cu–Cu": 2.44, "Cu–Sn": 2.66, "Sc–Cu": 2.73}, "neighbours": {"Sc": "6 Cu (2 at 2.73 and 4 at 2.82 Å), 4 Sn at 3.18 Å and 3 Sc (2 at 3.30 and 1 at 3.48 Å)", "Cu": "2 Cu at 2.44 Å, 1 Sn at 2.66 Å and 6 Sc (2 at 2.73 and 4 at 2.82 Å)", "Sn": "2 Cu at 2.66 Å (180° apart), 8 Sc at 3.18 Å and 2 Sn at 3.30 Å [cuboctahedron]"}, "lowest_mixture_of_other_formulas": [{"formula": "Sc2Cu7", "space_group": "C2/m", "share_of_atoms": 0.45, "formation_energy_eV_per_atom": -0.219, "structure_is_from": "our own calculations"}, {"formula": "Sc5Sn3", "space_group": "P6_3/mcm", "share_of_atoms": 0.4, "formation_energy_eV_per_atom": -0.753, "structure_is_from": "the Materials Project"}, {"formula": "ScCuSn", "space_group": "F-43m", "share_of_atoms": 0.15, "formation_energy_eV_per_atom": -0.607, "structure_is_by_analogy": true}], "energy_above_that_mixture_meV_per_atom": 43}, "structure": {"cell": {"a": 4.189, "b": 13.145, "c": 3.3}, "sites": [["Sc", "4i", 0, 0.1324, 0], ["Cu", "4j", 0, 0.2978, 0.5], ["Sn", "2c", 0.5, 0, 0.5]], "relaxed_in": "r²SCAN", "before_relaxation": {"source": "a calculated one from the Alexandria database", "space_group": "Cmmm", "cell": {"a": 4.21, "b": 13.314, "c": 3.304}, "sites": [["Sc", "4i", 0, 0.1311, 0], ["Cu", "4j", 0, 0.2982, 0.5], ["Sn", "2c", 0.5, 0, 0.5]]}}, "notes_on_the_results": {"notes": ["Another structure of this formula, one from OQMD in space group P4/mbm, lies 18 meV per atom below the crystal. That structure has a formation energy of −0.465 eV per atom and 17.9 Å³ per atom, and is listed with 10 atoms in its primitive cell. On its own mesh of k-points, that structure's gap is zero in r²SCAN.", "No lower state came from starting with parallel or opposed spins."]}, "run_times": {"relaxation_and_ground_state": ["The learned potential PET-MAD, first guess at the structure, which DFT may not use (5 atoms): 11 s on 4 vCPUs (AMD EPYC).", "r²SCAN single point, 11 runs: from 6 s (5 atoms, 336 k-points, light settings) to 21 s (10 atoms, 192 k-points, spin-polarised, light settings) on 4 vCPUs, summing to 2.4 min.", "r²SCAN single point (10 atoms, 168 k-points, spin-polarised, light settings): 18 s on 16 vCPUs (Intel Xeon).", "r²SCAN relaxation (5 atoms, 384 k-points, 6 steps): 16 s on 4 vCPUs (AMD EPYC).", "r²SCAN single point with band energies (5 atoms, 480 k-points, bands at 400 k-points): 18 s on 4 vCPUs (Intel Xeon).", "r²SCAN single point with density of states (5 atoms, 256 k-points, 2,048-point k-mesh for the density of states): 17 s on 4 vCPUs (AMD EPYC).", "r²SCAN+SOC single point with density of states (5 atoms, 256 k-points, 2,048-point k-mesh for the density of states): 23 s on 16 vCPUs (Intel Xeon).", "Together these used 25 vCPU-minutes."]}}